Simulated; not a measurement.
{"material": "amorphous W₅₀B₃₈Nb₁₂", "nominal_atomic_percent": {"B": 38.0, "Nb": 12.0, "W": 50.0}, "how_its_cells_were_made": "The learned potential PET-MAD-S 1.6 cooled 6 melts of about 100 atoms (starting temperature 4500 K) at 120 K/ps, with its pressure corrected to DFT's, to 45% of their starting temperature, and then to 300 K in a few ps. VASP, in r²SCAN at one k-point, without spin, then relaxed each glass's atoms and volume at 0 K. So fast a quench leaves more disorder than a real glass has, and the composition may really crystallise or unmix.", "cell": "Number 2 of 6. One cell's values scatter about the glass's.", "atoms_in_the_cell": {"B": 38, "Nb": 12, "W": 50}, "structure": {"method": "A learned potential's quench, relaxed in r²SCAN by VASP.", "cubic_cell_side_angstrom": 10.814, "positions_angstrom": {"B": [[1.88, 1.69, 8.32], [6.51, 3.07, 7.85], [6.72, 8.72, 7.07], [9.92, 8.97, 7.14], [8.97, 6.06, 4.65], [1.5, 0.42, 5.82], [9.04, 3.5, 9.41], [3.2, 4.19, 6.69], [8.05, 0.93, 5.65], [5.15, 9.59, 7.06], [8.94, 10.22, 7.94], [5.12, 2.91, 4.39], [4.56, 2.56, 1.06], [0.6, 10.13, 10.59], [7.37, 0.59, 1.08], [6.58, 6.6, 0.28], [10.66, 3.97, 3.46], [10.12, 2.63, 2.37], [3.84, 9.51, 2.79], [1.39, 4.59, 2.96], [1.11, 5.02, 10.47], [4.7, 0.64, 9.14], [10.17, 10.27, 3.47], [1.69, 6.66, 5.8], [5.23, 1.18, 4.31], [3.74, 5.05, 8.26], [9.98, 3.96, 7.85], [7.69, 5.01, 5.31], [2.22, 8.64, 8.27], [1.99, 9.67, 9.61], [0.01, 1.03, 10.38], [1.57, 7.17, 7.63], [4.26, 6.13, 2.79], [7.33, 8.54, 3.77], [0.53, 6.71, 0.05], [5.22, 6.7, 5.86], [9.35, 2.0, 5.43], [7.53, 6.34, 9.53]], "Nb": [[3.18, 2.06, 5.4], [6.42, 2.15, 10.01], [3.94, 2.7, 8.28], [2.29, 6.03, 1.53], [8.64, 1.81, 7.82], [2.81, 6.77, 9.58], [1.18, 8.92, 6.15], [5.42, 4.63, 6.56], [0.11, 8.32, 1.87], [3.28, 4.0, 10.54], [7.74, 6.68, 2.52], [10.26, 6.59, 6.75]], "W": [[10.35, 5.11, 1.43], [8.36, 8.04, 8.39], [3.5, 5.68, 4.86], [9.04, 2.18, 0.49], [7.33, 7.14, 5.69], [6.03, 10.3, 2.82], [3.06, 10.76, 7.59], [1.54, 4.96, 7.92], [2.5, 9.33, 0.98], [9.99, 10.76, 5.7], [5.89, 4.96, 3.9], [5.7, 7.21, 8.22], [8.52, 9.58, 2.16], [8.98, 7.41, 0.2], [0.29, 0.49, 1.69], [5.6, 1.2, 6.85], [7.94, 4.7, 0.18], [3.57, 7.88, 6.66], [0.19, 8.27, 9.23], [6.88, 10.0, 5.38], [3.46, 3.65, 2.88], [8.61, 1.17, 3.3], [9.95, 5.61, 9.39], [4.2, 9.18, 9.41], [3.3, 0.99, 2.43], [7.19, 2.86, 5.4], [8.41, 4.04, 3.08], [5.48, 4.83, 1.31], [7.89, 4.87, 7.75], [0.55, 1.89, 4.13], [6.22, 2.27, 2.48], [4.05, 10.15, 5.03], [6.81, 8.98, 0.2], [1.41, 4.34, 5.28], [5.21, 7.91, 4.04], [9.41, 8.39, 4.59], [5.01, 0.17, 0.51], [2.51, 7.86, 3.7], [9.09, 10.38, 10.26], [9.67, 4.1, 5.6], [1.26, 3.02, 1.26], [1.58, 10.25, 3.78], [0.48, 2.97, 9.44], [4.72, 7.77, 1.3], [2.42, 0.96, 10.32], [0.28, 6.31, 3.87], [5.65, 4.85, 9.42], [0.48, 2.31, 6.79], [6.71, 10.26, 8.61], [0.35, 0.05, 8.28]]}}, "density": {"method": "The volume that VASP's r²SCAN gave after the learned potential's quench.", "known_error": "Against 31 measured amorphous metals it was 3% high on average, and its root-mean-square error in a change was 9%.", "g_per_cm3": 14.1}, "resistivity": {"method": "Calculated by the Kubo–Greenwood formula, in r²SCAN without spin, by our plane-wave PAW DFT code, at 500 eV on a shifted 3×3×3 mesh. The formula's delta function is broadened to a half-width of 0.1 eV at 1/e of its height. The conductivity is averaged over the axes. The structure is VASP's relaxed one, with no thermal motion, so the temperature enters only by the Fermi function. Spin–orbit coupling, localisation beyond the cell, and a real sample's impurities, voids and surfaces are left out.", "known_error": "It narrowly missed our bar on 93 measured amorphous metals with under 40% of Mn, Fe and Co. It was about 10% low on average, and the root-mean-square error of the logarithm was 26% (32% among films), against 53% for one constant. By a split made afterwards, the 71 that are based on transition metals give 21% against 28%, with 83% of clearly different pairs in the right order, where our bar is 85%. All ten that measure over 300 µΩ cm came out at 0.4 to 0.7 of that. Only one of the 93 held nitrogen, and none was a boride or phosphide of an early transition metal.", "cautions": ["Some of these results are doubtful; see the notes after them."], "at_300_k_microohm_cm": 159.0, "at_other_broadenings_microohm_cm": {"0.05 eV": 193.0, "0.2 eV": 158.0, "0.4 eV": 157.0}, "notes_on_the_results": {"cautions": ["Halving or doubling the broadening changes it by over a fifth, so it isn't converged.", "Among the checked alloys that were calculated at 100 to 200 µΩ cm, one constant did as well as this method (22%), so a small difference from another such alloy may not be real."]}}, "density_of_states": {"method": "Our sums over the same levels, in r²SCAN without spin, by our plane-wave PAW DFT code, each broadened by exp(−x²/s²) with s = 0.15 eV, and counting both spins.", "known_error": "It wasn't checked against measurements. A measured Sommerfeld coefficient is larger than the bare one, by the electrons' coupling to vibrations and spins.", "at_the_fermi_level_per_ev_and_atom": 0.42}, "run_times": ["r²SCAN ground state and Kubo–Greenwood sums in our DFT code (100 atoms): 146 s on 16 vCPUs (AMD EPYC)."]}